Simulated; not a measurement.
{"formula": "C24H26Cl14N4Si", "space_group": "C2/m", "property": "electric field gradients and quadrupole couplings", "method": {"name": "r²SCAN+rVV10", "program": "dft", "known_error": "In our tests on 74 crystals, 83 quadrupole couplings of various elements lay typically 10% from the measured ones, and within 25% four times in five, though small ones can be far off."}, "notes": ["The gradients are for atoms at rest. Vzz is the tensor's principal value of largest size. A coupling is the size of eQVzz/h, for the isotope's tabulated quadrupole moment Q (Stone, IAEA, INDC(NDS)-0833, 2021). A site's number counts its element's sites in the structure's order.", "Our tests had no ²H, and no ¹⁴N in a molecule. Where water or a CH₃, NH₃ or NH₄ group turns, a measured coupling is an average, and can be far smaller.", "The remaining notes are on the crystal's structure and ground state.", "In a crystal of molecules, the gap in r²SCAN+rVV10 was typically 35 to 45% narrower than by G₀W₀ in our tests."], "caution": "Some of these results are doubtful; see the notes after them.", "structure": {"cell": {"a": 10.425, "b": 14.852, "c": 12.056, "beta": 100.97}, "sites": [["N", "4g", 0, 0.1326, 0], ["N", "4i", 0.1321, 0, 0.1411], ["H", "4g", 0, 0.3917, 0], ["H", "4i", -0.0102, 0, 0.2391], ["H", "4i", 0.1047, 0, 0.9331], ["H", "4i", 0.151, 0, 0.4219], ["H", "4i", 0.2843, 0, 0.0527], ["H", "4i", 0.3889, 0, 0.4154], ["H", "4i", 0.4574, 0, 0.2263], ["H", "8j", 0.15, 0.3051, 0.8997], ["H", "8j", 0.1461, 0.1372, 0.906], ["H", "8j", 0.1878, 0.3813, 0.2554], ["Si", "2a", 0, 0, 0], ["C", "4g", 0, 0.3188, 0], ["C", "4i", 0.0944, 0, 0.2417], ["C", "4i", 0.1843, 0, 0.3421], ["C", "4i", 0.2602, 0, 0.1367], ["C", "4i", 0.3166, 0, 0.338], ["C", "4i", 0.3553, 0, 0.234], ["C", "8j", 0.082, 0.1781, 0.9467], ["C", "8j", 0.0838, 0.2711, 0.9448], ["C", "8j", 0.2203, 0.3338, 0.3244], ["Cl", "4i", 0.3373, 0, 0.859], ["Cl", "8j", 0.1129, 0.1437, 0.6207], ["Cl", "8j", 0.124, 0.3504, 0.4289], ["Cl", "8j", 0.2009, 0.2221, 0.2715]], "relaxed_in": "r²SCAN+rVV10", "starting_structure": "a measured one from the Crystallography Open Database"}, "values": {"sites": {"N1": {"Vzz_1e21_V_per_m2": -4.73, "asymmetry": 0.11, "isotope": "14N", "quadrupole_coupling_size_MHz": 2.34, "highest_NQR_line_MHz": 1.82}, "N2": {"Vzz_1e21_V_per_m2": -4.9, "asymmetry": 0.02, "isotope": "14N", "quadrupole_coupling_size_MHz": 2.42, "highest_NQR_line_MHz": 1.83}, "H1": {"Vzz_1e21_V_per_m2": 2.72, "asymmetry": 0.07, "isotope": "2H", "quadrupole_coupling_size_MHz": 0.188, "highest_NQR_line_MHz": 0.144}, "H2": {"Vzz_1e21_V_per_m2": 2.7, "asymmetry": 0.07, "isotope": "2H", "quadrupole_coupling_size_MHz": 0.187, "highest_NQR_line_MHz": 0.144}, "H3": {"Vzz_1e21_V_per_m2": 1.22, "asymmetry": 0.01, "isotope": "2H", "quadrupole_coupling_size_MHz": 0.084, "highest_NQR_line_MHz": 0.063}, "H4": {"Vzz_1e21_V_per_m2": 2.85, "asymmetry": 0.06, "isotope": "2H", "quadrupole_coupling_size_MHz": 0.197, "highest_NQR_line_MHz": 0.15}, "H5": {"Vzz_1e21_V_per_m2": 2.5, "asymmetry": 0.07, "isotope": "2H", "quadrupole_coupling_size_MHz": 0.173, "highest_NQR_line_MHz": 0.133}, "H6": {"Vzz_1e21_V_per_m2": 2.88, "asymmetry": 0.03, "isotope": "2H", "quadrupole_coupling_size_MHz": 0.199, "highest_NQR_line_MHz": 0.15}, "H7": {"Vzz_1e21_V_per_m2": 2.63, "asymmetry": 0.05, "isotope": "2H", "quadrupole_coupling_size_MHz": 0.182, "highest_NQR_line_MHz": 0.139}, "H8": {"Vzz_1e21_V_per_m2": 2.88, "asymmetry": 0.05, "isotope": "2H", "quadrupole_coupling_size_MHz": 0.199, "highest_NQR_line_MHz": 0.152}, "H9": {"Vzz_1e21_V_per_m2": 2.66, "asymmetry": 0.08, "isotope": "2H", "quadrupole_coupling_size_MHz": 0.184, "highest_NQR_line_MHz": 0.141}, "H10": {"Vzz_1e21_V_per_m2": 2.22, "asymmetry": 0.01, "isotope": "2H", "quadrupole_coupling_size_MHz": 0.154, "highest_NQR_line_MHz": 0.116}, "Si": {"Vzz_1e21_V_per_m2": -12.5, "asymmetry": 0.02}, "C1": {"Vzz_1e21_V_per_m2": 4.78, "asymmetry": 0.19}, "C2": {"Vzz_1e21_V_per_m2": -3.08, "asymmetry": 0.99}, "C3": {"Vzz_1e21_V_per_m2": 3.13, "asymmetry": 0.07}, "C4": {"Vzz_1e21_V_per_m2": -3.41, "asymmetry": 0.93}, "C5": {"Vzz_1e21_V_per_m2": 4.23, "asymmetry": 0.04}, "C6": {"Vzz_1e21_V_per_m2": 3.54, "asymmetry": 0.21}, "C7": {"Vzz_1e21_V_per_m2": -3.1, "asymmetry": 0.97}, "C8": {"Vzz_1e21_V_per_m2": 3.09, "asymmetry": 0.1}, "C9": {"Vzz_1e21_V_per_m2": -4.76, "asymmetry": 0.03}, "Cl1": {"Vzz_1e21_V_per_m2": -1.78, "asymmetry": 0.76, "Vzz_axis": "at 85° to the line to its nearest atom, an H", "isotope": "35Cl", "quadrupole_coupling_size_MHz": 3.52, "highest_NQR_line_MHz": 1.92}, "Cl2": {"Vzz_1e21_V_per_m2": 37.8, "asymmetry": 0.04, "Vzz_axis": "towards a neighbouring C", "isotope": "35Cl", "quadrupole_coupling_size_MHz": 74.7, "highest_NQR_line_MHz": 37.4}, "Cl3": {"Vzz_1e21_V_per_m2": 37.7, "asymmetry": 0.01, "Vzz_axis": "towards a neighbouring C", "isotope": "35Cl", "quadrupole_coupling_size_MHz": 74.6, "highest_NQR_line_MHz": 37.3}, "Cl4": {"Vzz_1e21_V_per_m2": 37.7, "asymmetry": 0.03, "Vzz_axis": "towards a neighbouring C", "isotope": "35Cl", "quadrupole_coupling_size_MHz": 74.4, "highest_NQR_line_MHz": 37.2}}}, "ground_state": {"method": "r²SCAN+rVV10", "program": "dft", "energy_above_hull_meV_per_atom": 312, "magnetic_order": "none"}, "notes_on_the_results": {"notes": ["By Löwdin's projections, Cl2's p orbital along the axis of Vzz holds 1.24 electrons, and the two across it 1.94 each on average; Cl3's p orbital along the axis of Vzz holds 1.25 electrons, and the two across it 1.95 each on average; Cl4's p orbital along the axis of Vzz holds 1.25 electrons, and the two across it 1.95 each on average. These counts move charge from anions to cations, so they compare only between sites with like neighbours, and to about 0.03 electron. In our tests such counts followed large changes of a gradient, but not always those of about 10%.", "Where the asymmetry is near 1, Vzz's sign and axis say little."]}, "run_times": {"this_property": ["r²SCAN+rVV10 single point with electric field gradients (69 atoms, 45 k-points): 19 s on 16 vCPUs (AMD EPYC).", "r²SCAN+rVV10 single point (69 atoms, 45 k-points): 60 s on 16 vCPUs (Intel Xeon).", "Together these used 21 vCPU-minutes."]}}